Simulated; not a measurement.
{"formula": "Cu2GaF6", "space_group": "Pnnm", "property": "lattice thermal conductivity", "of": {"temperature_K": 300}, "method": {"name": "the phonons' Boltzmann equation with three-phonon, four-phonon and isotope scattering but none by electrons or spins, and wave-like tunnelling between branches, on forces from r²SCAN", "program": "The DFT code, phono3py 4.13 and FourPhonon 1.3, with our own scripts for the force constants", "known_error": "In our tests near 300 K, some in PBEsol, crystals that were too anharmonic for this method or had imaginary modes came out at 0.3 to 4 times the measured value."}, "notes": ["The crystal is taken as perfectly ordered, and any mixing of its elements on one kind of site, as in a solid solution, would usually lower the conductivity, and greatly if their masses differ widely.", "An element's sites are numbered in the order in which the structure lists them.", "The supercells' electrons are smeared by 0.2 eV, which weakens any anomaly that comes from the Fermi surface.", "Wavevectors q are in the reciprocal axes of the conventional cell.", "The remaining notes are on the crystal's structure and ground state.", "r²SCAN can choose the wrong magnetic order, or give one to a crystal that really has none."], "caution": "Some of these results are doubtful; see the notes after them.", "values": {"conductivity_W_per_m_K": null}, "structure": {"cell": {"a": 4.852, "b": 5.465, "c": 8.558}, "sites": [["Cu", "4e", 0, 0, 0.1898], ["Ga", "2c", 0, 0.5, 0], ["F", "4g", 0.1745, 0.1847, 0], ["F", "8h", 0.2326, 0.6299, 0.1565]], "relaxed_in": "r²SCAN", "starting_structure": "a calculated one from the Alexandria database"}, "ground_state": {"method": "r²SCAN", "program": "dft", "energy_above_hull_meV_per_atom": 73, "magnetic_order": "ferromagnetic", "kind_of_order_is_decided_in_this_method": false}, "notes_on_the_results": {"notes": ["The conductivity isn't settled, since at 300 K the calculated widths of its phonons are on average 9.3% of their frequencies, and we trust this perturbation theory only up to 8%. The fitted force constants give no imaginary phonon.", "The solution itself came to 1.45 W/(m K), as a mean over directions. That and the figures below may be far off, and count as no values. In our tests, crystals that were too anharmonic mostly came out at 0.4 to 0.9 times their measured conductivities, but CuI at 4 times. The force constants were fitted to the forces in 74 randomly displaced supercells, without the long-range forces of Born charges, which need a gap.", "By direction, the solution came to 1.04 W/(m K) along a, 1.59 along b and 1.74 along c.", "The forces are those of the ferromagnetic state that was calculated, at 0 K. Heat that the spins carry is left out, and so is their scattering of phonons. That scattering would lower the lattice's part, above all where the spins are disordered. In r²SCAN the crystal has no gap, or one of under 0.1 eV. Heat that electrons carry, which is most of a good metal's, is left out, and so is their scattering of phonons. In our test, InAs, InSb and black phosphorus, whose calculated gaps are under 0.1 eV, came within 13% of their measured conductivities. Cu, TiC and θ-TaN came within 15% of the lattice's part in published calculations that have that scattering, but W was 4 times as high. Al was about 2 to 3.5 times as high as published even without it. TiN, HfN, TaC and NbC, which were checked for their high values, were 4 to 9 times as high as published lattice parts.", "The heat capacity is 2.85 MJ/(m³ K). In displacements as large as classical thermal motion's, the cubic forces are 24% of the harmonic ones. The strongest bonds set that figure, which says little of a loosely held atom. Over all the modes, most of which carry little heat, the phonons' widths are on average 9.3% of their frequencies. Four-phonon collisions make 20% of the scattering of those that carry the heat.", "Half of the heat is carried by phonons below 43 cm⁻¹, and nine tenths below 131, in a spectrum that reaches 548 and whose widest gap runs from 437 to 490. Half is carried by free paths of over 7.9 nm, in modes that hold 0.98% of the heat capacity. Half is carried by phonons that are faster than 1.8 km/s, and half by those that live longer than 3.7 ps. These medians follow whichever modes still carry the heat, so more scattering can raise them.", "By frequency, in steps of 20 cm⁻¹ from zero, the shares of the heat are 15, 27, 28, 9, 6, 4, 3, 2, 2 and 1%, with 4% above 200. By branch, counted from the lowest at each wavevector, the first 6 carry 25, 26, 16, 10, 1 and 1%, and the other 48 together 22%.", "These are the 8 modes with the largest shares of the heat on this mesh of 405 wavevectors, each with its number of equivalent wavevectors, its frequency, speed and lifetime, and their joint share: branch 3 at q = (0, 0, 1/5), ×2, 41 cm⁻¹, 5.2 km/s, 10 ps, 4.9%; branch 3 at q = (1/9, 0, 0), ×2, 23 cm⁻¹, 3.0 km/s, 20 ps, 3.1%; branch 1 at q = (1/9, 1/9, 0), ×4, 20 cm⁻¹, 1.9 km/s, 26 ps, 2.6%; branch 2 at q = (0, 1/9, 0), ×2, 15 cm⁻¹, 2.2 km/s, 37 ps, 2.6%; branch 2 at q = (0, 0, 1/5), ×2, 17 cm⁻¹, 2.2 km/s, 24 ps, 2.2%; branch 4 at q = (1/9, 0, 1/5), ×4, 47 cm⁻¹, 4.4 km/s, 3.7 ps, 2.1%; branch 2 at q = (1/9, 1/9, 1/5), ×8, 29 cm⁻¹, 2.3 km/s, 7.1 ps, 1.9%; branch 1 at q = (1/9, 1/9, 1/5), ×8, 22 cm⁻¹, 1.7 km/s, 12 ps, 1.9%. The modes nearest Γ also stand for the longer waves that the mesh misses, so their shares, and those of the lowest frequencies, depend on the mesh. The four-phonon rates are sampled at random, so the lifetime and share of a mode that is scattered mostly that way can be far off.", "It would be 20% higher without four-phonon scattering, the same with one isotope of each element, and the same by relaxation times, which treat every collision as resisting the flow. Tunnelling between modes gives 31% of it, or 0.45 W/(m K), which is left out of the shares of the heat above. Our own correction for the longest sound waves, which phono3py's mesh samples poorly, gives 10% of the conductivity. In grains of 100 nm, whose walls scatter every phonon, it is 1.30 W/(m K), or 90% as much. That includes 0.45 W/(m K) of tunnelling, which was calculated again with the walls' scattering added to the modes' widths. Of the heat in those grains, tunnelling aside, half is carried below 47 cm⁻¹ and nine tenths below 146, and the lowest three branches carry 62%. With tunnelling, the conductivity within such a grain is 0.92 W/(m K) along a, 1.43 along b and 1.55 along c. Tunnelling isn't calculated again for the mean values without four-phonon scattering and with one isotope of each element, but is held at 0.45 W/(m K).", "By the fitted force constants, the lowest optical mode at Γ is 39 cm⁻¹, with 58% of its kinetic energy on F (48% on F2) and 42% on Cu; and the lowest mode of the waves that double the cell, at q = (0, 0, 1/2), is 36 cm⁻¹, moving the atoms mostly along a, with 43% of its kinetic energy on Cu, 34% on F (24% on F2) and 23% on Ga. Under 40 cm⁻¹ the fit can be off by tens of cm⁻¹, and can hide a weak instability. A mode can be low because its atoms are heavy, so these shares needn't show which atom is held most loosely.", "At 300 K its phonons are strongly damped. Heat then also shifts their frequencies, which is left out, and can change the value by a third or more.", "A separate calculation of its harmonic spectrum, by frozen waves, found no imaginary mode at its own wavevectors.", "The remaining notes are on the crystal's structure and ground state.", "The magnetic order is undecided, since the lowest states are too close to rank with confidence.", "Without a U, the gap in r²SCAN of a compound with moments on an open d shell can be several times too narrow."]}, "run_times": {"this_property": ["Drawing of randomly displaced supercells: 2 s on 4 vCPUs (AMD EPYC).", "r²SCAN single point, 82 runs (spin-polarised): from 56 s (54 atoms, 36 k-points) to 3.7 min (90 atoms, 3×3×3 k-mesh) on 16 vCPUs (AMD EPYC), summing to 2.6 h.", "phono3py and FourPhonon, phonon Boltzmann transport with three-phonon scattering and randomly sampled four-phonon processes, after a fit of force constants to given forces (18 atoms, 405 three-phonon q-points): 4.3 min on 16 vCPUs (Intel Xeon).", "Together these used 42 vCPU-hours."]}}